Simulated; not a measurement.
{"material": "amorphous Ti₀.₇Al₀.₃O₁.₁₃N₀.₄₈ on GaN", "family": "amorphous insulators on GaN and silicon carbide", "design": {"channel": "GaN", "host": "Ti", "guest": "Al", "share": 0.3, "nitrogen": 0.3}, "what": "one periodic stack of amorphous Ti₀.₇Al₀.₃O₁.₁₃N₀.₄₈ and GaN(0001), with two interfaces", "formula": "Al14Ga120Ti32H18N144O58", "method": "Quenched from the melt with the learned potential PET-MAD, and partly relaxed in r²SCAN with the channel's inner planes held. The barriers use this stack's line-up, HSE06 edges for the channel, and dielectric-dependent PBE0 edges for the vibrating glass. The channel is two mirrored halves, whose backs are capped with hydrogen and face each other across a gap.", "check_against_measurements": {"summary": "Barriers for holes were compared with 18 photoemission values from three groups, mostly of simple oxides on GaN. A change of insulator within one group's values was 0.63 eV off, against 1.03 eV for predicting no change, but among the metal oxides alone it was hardly better than predicting no change. Barriers for electrons failed the same check (1.6 eV off, no better than no change), and oxynitrides, the interface's own dipole and the other properties are unchecked.", "properties": {"barrier for holes": {"bar": "missed, with an error in a change of 0.63 eV, where 0.5 was allowed and predicting no change gives 1.03", "least_change_taken_as_resolved": "0.65 eV"}}, "failed": {"barrier for electrons": "an error in a change of 1.63 eV, against a bar of 0.50 and 1.60 for predicting no change"}}, "known_limit": "Against 12 measured cases on GaN and SiC, ten of this method's conduction edges were within about 0.8 eV, as often high as low. MgO's was about 3 eV too low, and that of an oxide of Al and Ti 1.5 eV too high. So a change in the barrier for electrons between insulators was no better than predicting none.", "caveats": ["By our own rule, a cell is partly crystallised if its cations' strongest Bragg peak is over half a perfect crystal's. Glassy ones have 0.15 to 0.4 of it, and some lie between.", "The hybrid's gaps of these glasses can miss those of real films by about 2 eV either way. Silica's is 9.9 eV against a measured 8.9 (Afanas'ev and Stesmans, 2000), and MgO's barriers on GaN are 2.3 eV for holes and 0.1 for electrons, against a measured 1.2 and 2.8 (Supardan and colleagues, 2019)."], "why_null": "On GaN, this method put the conduction edge about 3 eV too low for MgO, and 1.5 eV too high for an oxide of Al and Ti, so it gives no barrier for electrons for insulators like those.", "against_photoemission": "This very pair wasn't compared. In the check's TiO₂ on GaN, the insulator's conduction edge over the channel's valence edge is 0.53 eV above one group's measured value, and the barrier for holes is 0.34 eV above one group's measured value. Nitrogen moves the valence edge, and this design may miss by another amount.", "quench_ps": 13.8, "partly_crystallised": false, "strongest_bragg_peak_of_the_cations": 0.262, "barriers_ev": {"electrons": null, "holes": -0.062}, "r2scan_gap_at_one_k_point_ev": 1.769, "largest_force_left_ev_angstrom": 0.095, "structure_from_learned_potential": {"lattice_angstrom": [[9.567, 5.524, 0.0], [-9.567, 5.524, 0.0], [0.0, 0.0, 45.314]], "sites_fractional": [["Ga", 0.9964, 0.4977, 0.6181], ["Ga", 0.1642, 0.8352, 0.6197], ["Ga", 0.9928, 0.9925, 0.6202], ["Ga", 0.1632, 0.3363, 0.6201], ["Ga", 0.3314, 0.6696, 0.6159], ["Ga", 0.3284, 0.1664, 0.6192], ["Ga", 0.4977, 0.4987, 0.6172], ["Ga", 0.6629, 0.8316, 0.6203], ["Ga", 0.4997, 0.9993, 0.6183], ["Ga", 0.6608, 0.3241, 0.616], ["Ga", 0.8232, 0.6545, 0.6195], ["Ga", 0.8324, 0.1614, 0.6221], ["N", 0.162, 0.6674, 0.6052], ["N", 0.3327, 0.0007, 0.6052], ["N", 0.1582, 0.165, 0.6062], ["N", 0.3296, 0.4989, 0.6042], ["N", 0.5, 0.8338, 0.6039], ["N", 0.4956, 0.3305, 0.6047], ["N", 0.6639, 0.6662, 0.6049], ["N", 0.8307, 0.9968, 0.6058], ["N", 0.6685, 0.161, 0.6043], ["N", 0.8284, 0.494, 0.6038], ["N", 0.9925, 0.8267, 0.6055], ["N", 0.9952, 0.3292, 0.6054], ["Ga", 0.1656, 0.6671, 0.5617], ["Ga", 0.3334, 0.0001, 0.562], ["Ga", 0.1649, 0.1664, 0.5625], ["Ga", 0.3324, 0.4992, 0.5614], ["Ga", 0.5011, 0.834, 0.5614], ["Ga", 0.4991, 0.3328, 0.5614], ["Ga", 0.6669, 0.6675, 0.5619], ["Ga", 0.8331, 1.0, 0.5625], ["Ga", 0.6678, 0.1654, 0.5616], ["Ga", 0.8331, 0.4999, 0.5613], ["Ga", 0.9989, 0.8326, 0.5623], ["Ga", 0.999, 0.3319, 0.5623], ["N", 0.0, 0.5, 0.5477], ["N", 0.1667, 0.8333, 0.5477], ["N", 0.0, 0.0, 0.5477], ["N", 0.1667, 0.3333, 0.5477], ["N", 0.3333, 0.6667, 0.5477], ["N", 0.3333, 0.1667, 0.5477], ["N", 0.5, 0.5, 0.5477], ["N", 0.6667, 0.8333, 0.5477], ["N", 0.5, 0.0, 0.5477], ["N", 0.6667, 0.3333, 0.5477], ["N", 0.8333, 0.6667, 0.5477], ["N", 0.8333, 0.1667, 0.5477], ["Ga", 0.0, 0.5, 0.5045], ["Ga", 0.1667, 0.8333, 0.5045], ["Ga", 0.0, 0.0, 0.5045], ["Ga", 0.1667, 0.3333, 0.5045], ["Ga", 0.3333, 0.6667, 0.5045], ["Ga", 0.3333, 0.1667, 0.5045], ["Ga", 0.5, 0.5, 0.5045], ["Ga", 0.6667, 0.8333, 0.5045], ["Ga", 0.5, 0.0, 0.5045], ["Ga", 0.6667, 0.3333, 0.5045], ["Ga", 0.8333, 0.6667, 0.5045], ["Ga", 0.8333, 0.1667, 0.5045], ["N", 0.1667, 0.6667, 0.4904], ["N", 0.3333, 1.0, 0.4904], ["N", 0.1667, 0.1667, 0.4904], ["N", 0.3333, 0.5, 0.4904], ["N", 0.5, 0.8333, 0.4904], ["N", 0.5, 0.3333, 0.4904], ["N", 0.6667, 0.6667, 0.4904], ["N", 0.8333, 1.0, 0.4904], ["N", 0.6667, 0.1667, 0.4904], ["N", 0.8333, 0.5, 0.4904], ["N", 0.0, 0.8333, 0.4904], ["N", 1.0, 0.3333, 0.4904], ["Ga", 0.1667, 0.6667, 0.4472], ["Ga", 0.3333, 1.0, 0.4472], ["Ga", 0.1667, 0.1667, 0.4472], ["Ga", 0.3333, 0.5, 0.4472], ["Ga", 0.5, 0.8333, 0.4472], ["Ga", 0.5, 0.3333, 0.4472], ["Ga", 0.6667, 0.6667, 0.4472], ["Ga", 0.8333, 1.0, 0.4472], ["Ga", 0.6667, 0.1667, 0.4472], ["Ga", 0.8333, 0.5, 0.4472], ["Ga", 0.0, 0.8333, 0.4472], ["Ga", 1.0, 0.3333, 0.4472], ["N", 0.0, 0.5, 0.4331], ["N", 0.1667, 0.8333, 0.4331], ["N", 0.0, 0.0, 0.4331], ["N", 0.1667, 0.3333, 0.4331], ["N", 0.3333, 0.6667, 0.4331], ["N", 0.3333, 0.1667, 0.4331], ["N", 0.5, 0.5, 0.4331], ["N", 0.6667, 0.8333, 0.4331], ["N", 0.5, 0.0, 0.4331], ["N", 0.6667, 0.3333, 0.4331], ["N", 0.8333, 0.6667, 0.4331], ["N", 0.8333, 0.1667, 0.4331], ["Ga", 0.0, 0.5, 0.3899], ["Ga", 0.1667, 0.8333, 0.3899], ["Ga", 0.0, 0.0, 0.3899], ["Ga", 0.1667, 0.3333, 0.3899], ["Ga", 0.3333, 0.6667, 0.3899], ["Ga", 0.3333, 0.1667, 0.3899], ["Ga", 0.5, 0.5, 0.3899], ["Ga", 0.6667, 0.8333, 0.3899], ["Ga", 0.5, 0.0, 0.3899], ["Ga", 0.6667, 0.3333, 0.3899], ["Ga", 0.8333, 0.6667, 0.3899], ["Ga", 0.8333, 0.1667, 0.3899], ["N", 0.1667, 0.6667, 0.3758], ["N", 0.3333, 1.0, 0.3758], ["N", 0.1667, 0.1667, 0.3758], ["N", 0.3333, 0.5, 0.3758], ["N", 0.5, 0.8333, 0.3758], ["N", 0.5, 0.3333, 0.3758], ["N", 0.6667, 0.6667, 0.3758], ["N", 0.8333, 1.0, 0.3758], ["N", 0.6667, 0.1667, 0.3758], ["N", 0.8333, 0.5, 0.3758], ["N", 0.0, 0.8333, 0.3758], ["N", 1.0, 0.3333, 0.3758], ["H", 0.3333, 1.0, 0.3533], ["H", 0.1667, 0.1667, 0.3533], ["H", 0.3333, 0.5, 0.3533], ["H", 0.5, 0.8333, 0.3533], ["H", 0.6667, 0.6667, 0.3533], ["H", 0.6667, 0.1667, 0.3533], ["H", 0.8333, 0.5, 0.3533], ["H", 0.0, 0.8333, 0.3533], ["H", 1.0, 0.3333, 0.3533], ["Ga", 0.0055, 0.5063, 0.0026], ["Ga", 0.1727, 0.8372, 0.9995], ["Ga", 0.0011, 0.0054, 0.0018], ["Ga", 0.1661, 0.3354, 0.0003], ["Ga", 0.3382, 0.6689, 0.9972], ["Ga", 0.3377, 0.178, 0.9994], ["Ga", 0.5055, 0.5055, 0.0024], ["Ga", 0.669, 0.839, 0.0019], ["Ga", 0.506, 0.0095, 0.995], ["Ga", 0.6745, 0.3382, 0.0022], ["Ga", 0.8418, 0.6722, 0.0016], ["Ga", 0.8377, 0.1754, 0.0003], ["N", 0.1758, 0.6729, 0.0141], ["N", 0.3389, 0.0085, 0.0114], ["N", 0.1696, 0.1715, 0.0144], ["N", 0.3356, 0.5024, 0.0133], ["N", 0.4997, 0.8384, 0.0128], ["N", 0.5065, 0.3393, 0.0146], ["N", 0.6742, 0.6744, 0.0148], ["N", 0.8336, 0.005, 0.015], ["N", 0.6672, 0.1684, 0.0144], ["N", 0.8386, 0.506, 0.0162], ["N", 0.0077, 0.8407, 0.0138], ["N", 0.0037, 0.338, 0.0155], ["Ga", 0.1686, 0.6677, 0.0572], ["Ga", 0.3352, 0.0015, 0.056], ["Ga", 0.1675, 0.1677, 0.0574], ["Ga", 0.333, 0.5007, 0.057], ["Ga", 0.499, 0.8343, 0.0563], ["Ga", 0.5008, 0.3336, 0.0577], ["Ga", 0.6682, 0.6681, 0.0579], ["Ga", 0.8332, 0.0009, 0.0578], ["Ga", 0.6661, 0.1657, 0.0571], ["Ga", 0.8339, 0.5005, 0.0584], ["Ga", 0.0016, 0.8344, 0.0574], ["Ga", 0.0002, 0.3333, 0.0579], ["N", 0.0, 0.5, 0.0714], ["N", 0.1667, 0.8333, 0.0714], ["N", 0.0, 0.0, 0.0714], ["N", 0.1667, 0.3333, 0.0714], ["N", 0.3333, 0.6667, 0.0714], ["N", 0.3333, 0.1667, 0.0714], ["N", 0.5, 0.5, 0.0714], ["N", 0.6667, 0.8333, 0.0714], ["N", 0.5, 0.0, 0.0714], ["N", 0.6667, 0.3333, 0.0714], ["N", 0.8333, 0.6667, 0.0714], ["N", 0.8333, 0.1667, 0.0714], ["Ga", 0.0, 0.5, 0.1146], ["Ga", 0.1667, 0.8333, 0.1146], ["Ga", 0.0, 0.0, 0.1146], ["Ga", 0.1667, 0.3333, 0.1146], ["Ga", 0.3333, 0.6667, 0.1146], ["Ga", 0.3333, 0.1667, 0.1146], ["Ga", 0.5, 0.5, 0.1146], ["Ga", 0.6667, 0.8333, 0.1146], ["Ga", 0.5, 0.0, 0.1146], ["Ga", 0.6667, 0.3333, 0.1146], ["Ga", 0.8333, 0.6667, 0.1146], ["Ga", 0.8333, 0.1667, 0.1146], ["N", 0.1667, 0.6667, 0.1288], ["N", 0.3333, 1.0, 0.1288], ["N", 0.1667, 0.1667, 0.1288], ["N", 0.3333, 0.5, 0.1288], ["N", 0.5, 0.8333, 0.1288], ["N", 0.5, 0.3333, 0.1288], ["N", 0.6667, 0.6667, 0.1288], ["N", 0.8333, 1.0, 0.1288], ["N", 0.6667, 0.1667, 0.1288], ["N", 0.8333, 0.5, 0.1288], ["N", 0.0, 0.8333, 0.1288], ["N", 1.0, 0.3333, 0.1288], ["Ga", 0.1667, 0.6667, 0.1719], ["Ga", 0.3333, 1.0, 0.1719], ["Ga", 0.1667, 0.1667, 0.1719], ["Ga", 0.3333, 0.5, 0.1719], ["Ga", 0.5, 0.8333, 0.1719], ["Ga", 0.5, 0.3333, 0.1719], ["Ga", 0.6667, 0.6667, 0.1719], ["Ga", 0.8333, 1.0, 0.1719], ["Ga", 0.6667, 0.1667, 0.1719], ["Ga", 0.8333, 0.5, 0.1719], ["Ga", 0.0, 0.8333, 0.1719], ["Ga", 1.0, 0.3333, 0.1719], ["N", 0.0, 0.5, 0.1861], ["N", 0.1667, 0.8333, 0.1861], ["N", 0.0, 0.0, 0.1861], ["N", 0.1667, 0.3333, 0.1861], ["N", 0.3333, 0.6667, 0.1861], ["N", 0.3333, 0.1667, 0.1861], ["N", 0.5, 0.5, 0.1861], ["N", 0.6667, 0.8333, 0.1861], ["N", 0.5, 0.0, 0.1861], ["N", 0.6667, 0.3333, 0.1861], ["N", 0.8333, 0.6667, 0.1861], ["N", 0.8333, 0.1667, 0.1861], ["Ga", 0.0, 0.5, 0.2293], ["Ga", 0.1667, 0.8333, 0.2293], ["Ga", 0.0, 0.0, 0.2293], ["Ga", 0.1667, 0.3333, 0.2293], ["Ga", 0.3333, 0.6667, 0.2293], ["Ga", 0.3333, 0.1667, 0.2293], ["Ga", 0.5, 0.5, 0.2293], ["Ga", 0.6667, 0.8333, 0.2293], ["Ga", 0.5, 0.0, 0.2293], ["Ga", 0.6667, 0.3333, 0.2293], ["Ga", 0.8333, 0.6667, 0.2293], ["Ga", 0.8333, 0.1667, 0.2293], ["N", 0.1667, 0.6667, 0.2434], ["N", 0.3333, 1.0, 0.2434], ["N", 0.1667, 0.1667, 0.2434], ["N", 0.3333, 0.5, 0.2434], ["N", 0.5, 0.8333, 0.2434], ["N", 0.5, 0.3333, 0.2434], ["N", 0.6667, 0.6667, 0.2434], ["N", 0.8333, 1.0, 0.2434], ["N", 0.6667, 0.1667, 0.2434], ["N", 0.8333, 0.5, 0.2434], ["N", 0.0, 0.8333, 0.2434], ["N", 1.0, 0.3333, 0.2434], ["H", 0.3333, 1.0, 0.2659], ["H", 0.1667, 0.1667, 0.2659], ["H", 0.3333, 0.5, 0.2659], ["H", 0.5, 0.8333, 0.2659], ["H", 0.6667, 0.6667, 0.2659], ["H", 0.6667, 0.1667, 0.2659], ["H", 0.8333, 0.5, 0.2659], ["H", 0.0, 0.8333, 0.2659], ["H", 1.0, 0.3333, 0.2659], ["N", 0.8456, 0.4966, 0.9157], ["Ti", 0.348, 0.28, 0.9232], ["O", 0.0527, 0.6365, 0.8537], ["Ti", 0.8885, 0.5798, 0.8325], ["Ti", 0.4742, 0.8434, 0.8734], ["Al", 0.6944, 0.0196, 0.9445], ["Al", 0.9259, 0.861, 0.7356], ["O", 0.6876, 0.5124, 0.8066], ["O", 0.5153, 0.8233, 0.757], ["O", 0.9691, 0.477, 0.6586], ["Ti", 0.2674, 0.106, 0.7603], ["O", 0.5579, 0.5766, 0.7548], ["N", 0.3506, 0.6536, 0.9534], ["N", 0.1467, 0.2847, 0.8271], ["O", 0.0332, 0.822, 0.9086], ["Al", 0.9984, 0.7408, 0.7792], ["Al", 0.9848, 0.3419, 0.6794], ["Ti", 0.7249, 0.1965, 0.8515], ["N", 0.5526, 0.3895, 0.9132], ["O", 0.3474, 0.2406, 0.9609], ["Ti", 0.6429, 0.2592, 0.7905], ["N", 0.3048, 0.4313, 0.9088], ["O", 0.9843, 0.0333, 0.9622], ["Ti", 0.1832, 0.1321, 0.8354], ["O", 0.6893, 0.6677, 0.9172], ["O", 0.0608, 0.3359, 0.713], ["O", 0.4683, 0.5459, 0.8541], ["O", 0.9938, 0.3609, 0.9143], ["N", 0.6389, 0.0036, 0.8617], ["O", 0.0763, 0.9117, 0.7615], ["Ti", 0.4748, 0.8329, 0.6835], ["O", 0.9722, 0.9561, 0.6631], ["N", 0.3579, 0.8438, 0.7108], ["Al", 0.8664, 0.363, 0.9434], ["Al", 0.5758, 0.307, 0.7309], ["O", 0.6555, 0.8475, 0.9591], ["N", 0.5496, 0.247, 0.8296], ["O", 0.105, 0.6915, 0.7562], ["N", 0.9233, 0.0285, 0.7241], ["N", 0.4632, 0.637, 0.7024], ["Ti", 0.5223, 0.4196, 0.8295], ["Ti", 0.8095, 0.9854, 0.689], ["Ti", 0.3008, 0.7852, 0.9336], ["O", 0.1563, 0.8633, 0.6596], ["Al", 0.4844, 0.0767, 0.918], ["N", 0.1468, 0.6335, 0.9147], ["O", 0.8484, 0.4092, 0.8608], ["O", 0.6634, 0.3007, 0.6565], ["Ti", 0.498, 0.9674, 0.7428], ["Ti", 0.0961, 0.5218, 0.7728], ["Al", 0.3387, 0.5295, 0.6721], ["O", 0.9442, 0.7658, 0.8172], ["N", 0.8909, 0.1873, 0.8554], ["O", 0.2314, 0.0897, 0.8017], ["O", 0.2026, 0.2413, 0.7573], ["Ti", 0.6396, 0.6643, 0.8766], ["N", 0.8378, 0.1876, 0.9585], ["N", 0.849, 0.1554, 0.6655], ["O", 0.7841, 0.246, 0.8106], ["Ti", 0.2069, 0.8566, 0.7294], ["Ti", 0.1887, 0.4826, 0.9312], ["O", 0.452, 0.2386, 0.76], ["O", 0.2624, 0.5279, 0.7538], ["Ti", 0.0362, 0.2154, 0.7411], ["N", 0.2476, 0.0468, 0.7178], ["O", 0.7785, 0.7737, 0.7039], ["O", 0.338, 0.9558, 0.7598], ["Ti", 0.4282, 0.1583, 0.8633], ["O", 0.2541, 0.0077, 0.8577], ["Ti", 0.6816, 0.5054, 0.9415], ["Ti", 0.1778, 0.0179, 0.6801], ["Ti", 0.9452, 0.1984, 0.8144], ["Al", 0.9138, 0.7801, 0.6784], ["O", 0.6163, 0.4491, 0.7062], ["O", 0.6455, 0.9829, 0.7058], ["O", 0.8607, 0.6645, 0.9608], ["O", 0.5447, 0.5422, 0.9619], ["O", 0.8109, 0.0309, 0.9143], ["O", 0.7056, 0.5413, 0.8606], ["Ti", 0.0032, 0.6772, 0.9339], ["Ti", 0.2257, 0.3836, 0.7915], ["O", 0.7069, 0.3634, 0.9616], ["Ti", 0.5426, 0.6844, 0.9377], ["N", 0.5225, 0.0112, 0.9524], ["O", 0.3603, 0.7703, 0.8431], ["O", 0.1333, 0.1456, 0.9131], ["O", 0.0219, 0.8117, 0.7087], ["Al", 0.6912, 0.551, 0.7684], ["N", 0.3501, 0.2769, 0.8593], ["N", 0.6048, 0.2002, 0.888], ["O", 0.0057, 0.5075, 0.9622], ["O", 0.4791, 0.5072, 0.6578], ["O", 0.8424, 0.7061, 0.7595], ["N", 0.7971, 0.6145, 0.6613], ["O", 0.2974, 0.1646, 0.6588], ["O", 0.1691, 0.3923, 0.6603], ["Ti", 0.8094, 0.0117, 0.873], ["O", 0.1634, 0.4903, 0.8664], ["O", 0.7071, 0.4001, 0.7586], ["O", 0.6063, 0.1101, 0.7701], ["N", 0.1957, 0.5412, 0.8051], ["O", 0.8194, 0.3385, 0.6991], ["O", 0.3482, 0.6837, 0.6567], ["O", 0.1743, 0.8124, 0.9582], ["Al", 0.9014, 0.8881, 0.8317], ["O", 0.557, 0.1542, 0.7142], ["Ti", 0.6172, 0.6004, 0.6902], ["Ti", 0.2885, 0.4169, 0.8672], ["Al", 0.0134, 0.4931, 0.8853], ["Ti", 0.9921, 0.1583, 0.938], ["O", 0.1366, 0.3302, 0.9589], ["Al", 0.8038, 0.4552, 0.6734], ["Ti", 0.6696, 0.1626, 0.6836], ["O", 0.4068, 0.413, 0.8018], ["O", 0.3472, 0.1157, 0.9084], ["O", 0.5218, 0.0001, 0.6591], ["O", 0.9133, 0.0232, 0.8078], ["O", 0.9497, 0.5575, 0.7977], ["O", 0.6631, 0.8387, 0.6612], ["Al", 0.1994, 0.6246, 0.8398], ["Ti", 0.1324, 0.9933, 0.8916], ["N", 0.0226, 0.0059, 0.8611], ["Ti", 0.4462, 0.6426, 0.7442], ["Ti", 0.6997, 0.4016, 0.8879], ["N", 0.3903, 0.8999, 0.901], ["N", 0.7455, 0.819, 0.8558], ["O", 0.5191, 0.73, 0.8986], ["N", 0.0176, 0.3096, 0.7762]]}, "structure_after_r2scan": {"lattice_angstrom": [[9.567, 5.524, 0.0], [-9.567, 5.524, 0.0], [0.0, 0.0, 45.314]], "sites_fractional": [["Ga", 0.994, 0.4946, 0.6194], ["Ga", 0.1606, 0.8313, 0.6194], ["Ga", 0.9924, 0.9909, 0.6203], ["Ga", 0.1636, 0.335, 0.6205], ["Ga", 0.3312, 0.6669, 0.6164], ["Ga", 0.3287, 0.1637, 0.6191], ["Ga", 0.4979, 0.4962, 0.6178], ["Ga", 0.6631, 0.828, 0.6205], ["Ga", 0.4998, 0.9959, 0.6184], ["Ga", 0.6613, 0.3212, 0.6166], ["Ga", 0.8216, 0.6512, 0.6192], ["Ga", 0.8324, 0.1587, 0.6221], ["N", 0.1609, 0.6642, 0.6057], ["N", 0.3312, 0.9966, 0.6056], ["N", 0.1588, 0.1634, 0.6065], ["N", 0.3302, 0.4969, 0.6044], ["N", 0.4999, 0.8307, 0.6041], ["N", 0.4961, 0.3281, 0.6049], ["N", 0.6627, 0.6631, 0.6047], ["N", 0.83, 0.9942, 0.6058], ["N", 0.6677, 0.1582, 0.6043], ["N", 0.8278, 0.4909, 0.6038], ["N", 0.9908, 0.8251, 0.6051], ["N", 0.9955, 0.3281, 0.6057], ["Ga", 0.1652, 0.6664, 0.5621], ["Ga", 0.3333, 0.9995, 0.5622], ["Ga", 0.1648, 0.1664, 0.5627], ["Ga", 0.3326, 0.499, 0.5616], ["Ga", 0.5011, 0.8336, 0.5616], ["Ga", 0.4995, 0.3328, 0.5617], ["Ga", 0.6667, 0.6671, 0.562], ["Ga", 0.8329, 0.9997, 0.5626], ["Ga", 0.6678, 0.1652, 0.5618], ["Ga", 0.8332, 0.4995, 0.5615], ["Ga", 0.9983, 0.8324, 0.5622], ["Ga", 0.999, 0.3321, 0.5626], ["N", 0.0, 0.5, 0.5477], ["N", 0.1667, 0.8333, 0.5477], ["N", 0.0, 0.0, 0.5477], ["N", 0.1667, 0.3333, 0.5477], ["N", 0.3333, 0.6667, 0.5477], ["N", 0.3333, 0.1667, 0.5477], ["N", 0.5, 0.5, 0.5477], ["N", 0.6667, 0.8333, 0.5477], ["N", 0.5, 0.0, 0.5477], ["N", 0.6667, 0.3333, 0.5477], ["N", 0.8333, 0.6667, 0.5477], ["N", 0.8333, 0.1667, 0.5477], ["Ga", 0.0, 0.5, 0.5045], ["Ga", 0.1667, 0.8333, 0.5045], ["Ga", 0.0, 0.0, 0.5045], ["Ga", 0.1667, 0.3333, 0.5045], ["Ga", 0.3333, 0.6667, 0.5045], ["Ga", 0.3333, 0.1667, 0.5045], ["Ga", 0.5, 0.5, 0.5045], ["Ga", 0.6667, 0.8333, 0.5045], ["Ga", 0.5, 0.0, 0.5045], ["Ga", 0.6667, 0.3333, 0.5045], ["Ga", 0.8333, 0.6667, 0.5045], ["Ga", 0.8333, 0.1667, 0.5045], ["N", 0.1667, 0.6667, 0.4904], ["N", 0.3333, 1.0, 0.4904], ["N", 0.1667, 0.1667, 0.4904], ["N", 0.3333, 0.5, 0.4904], ["N", 0.5, 0.8333, 0.4904], ["N", 0.5, 0.3333, 0.4904], ["N", 0.6667, 0.6667, 0.4904], ["N", 0.8333, 1.0, 0.4904], ["N", 0.6667, 0.1667, 0.4904], ["N", 0.8333, 0.5, 0.4904], ["N", 0.0, 0.8333, 0.4904], ["N", 1.0, 0.3333, 0.4904], ["Ga", 0.1667, 0.6667, 0.4472], ["Ga", 0.3333, 1.0, 0.4472], ["Ga", 0.1667, 0.1667, 0.4472], ["Ga", 0.3333, 0.5, 0.4472], ["Ga", 0.5, 0.8333, 0.4472], ["Ga", 0.5, 0.3333, 0.4472], ["Ga", 0.6667, 0.6667, 0.4472], ["Ga", 0.8333, 1.0, 0.4472], ["Ga", 0.6667, 0.1667, 0.4472], ["Ga", 0.8333, 0.5, 0.4472], ["Ga", 0.0, 0.8333, 0.4472], ["Ga", 1.0, 0.3333, 0.4472], ["N", 0.0, 0.5, 0.4331], ["N", 0.1667, 0.8333, 0.4331], ["N", 0.0, 0.0, 0.4331], ["N", 0.1667, 0.3333, 0.4331], ["N", 0.3333, 0.6667, 0.4331], ["N", 0.3333, 0.1667, 0.4331], ["N", 0.5, 0.5, 0.4331], ["N", 0.6667, 0.8333, 0.4331], ["N", 0.5, 0.0, 0.4331], ["N", 0.6667, 0.3333, 0.4331], ["N", 0.8333, 0.6667, 0.4331], ["N", 0.8333, 0.1667, 0.4331], ["Ga", 0.0, 0.5, 0.3899], ["Ga", 0.1667, 0.8333, 0.3899], ["Ga", 0.0, 0.0, 0.3899], ["Ga", 0.1667, 0.3333, 0.3899], ["Ga", 0.3333, 0.6667, 0.3899], ["Ga", 0.3333, 0.1667, 0.3899], ["Ga", 0.5, 0.5, 0.3899], ["Ga", 0.6667, 0.8333, 0.3899], ["Ga", 0.5, 0.0, 0.3899], ["Ga", 0.6667, 0.3333, 0.3899], ["Ga", 0.8333, 0.6667, 0.3899], ["Ga", 0.8333, 0.1667, 0.3899], ["N", 0.1667, 0.6667, 0.3758], ["N", 0.3333, 1.0, 0.3758], ["N", 0.1667, 0.1667, 0.3758], ["N", 0.3333, 0.5, 0.3758], ["N", 0.5, 0.8333, 0.3758], ["N", 0.5, 0.3333, 0.3758], ["N", 0.6667, 0.6667, 0.3758], ["N", 0.8333, 1.0, 0.3758], ["N", 0.6667, 0.1667, 0.3758], ["N", 0.8333, 0.5, 0.3758], ["N", 0.0, 0.8333, 0.3758], ["N", 1.0, 0.3333, 0.3758], ["H", 0.3333, 1.0, 0.3533], ["H", 0.1667, 0.1667, 0.3533], ["H", 0.3333, 0.5, 0.3533], ["H", 0.5, 0.8333, 0.3533], ["H", 0.6667, 0.6667, 0.3533], ["H", 0.6667, 0.1667, 0.3533], ["H", 0.8333, 0.5, 0.3533], ["H", 0.0, 0.8333, 0.3533], ["H", 1.0, 0.3333, 0.3533], ["Ga", 0.0055, 0.5062, 0.0023], ["Ga", 0.1734, 0.837, 0.9991], ["Ga", 0.0013, 0.0057, 0.0015], ["Ga", 0.1663, 0.3353, 0.9999], ["Ga", 0.3386, 0.6688, 0.9969], ["Ga", 0.3379, 0.1778, 0.9993], ["Ga", 0.5055, 0.5051, 0.0021], ["Ga", 0.6692, 0.8389, 0.0016], ["Ga", 0.5067, 0.0096, 0.9947], ["Ga", 0.6748, 0.3384, 0.0018], ["Ga", 0.8419, 0.6717, 0.0013], ["Ga", 0.838, 0.1756, 1.0], ["N", 0.176, 0.6729, 0.014], ["N", 0.3391, 0.0084, 0.0113], ["N", 0.1698, 0.1717, 0.0143], ["N", 0.3358, 0.5022, 0.0132], ["N", 0.5002, 0.8383, 0.0127], ["N", 0.5069, 0.3394, 0.0146], ["N", 0.6745, 0.6745, 0.0146], ["N", 0.8341, 0.005, 0.0148], ["N", 0.6679, 0.1688, 0.0144], ["N", 0.8392, 0.5063, 0.0162], ["N", 0.0081, 0.8407, 0.0135], ["N", 0.0044, 0.3382, 0.0154], ["Ga", 0.1686, 0.6677, 0.057], ["Ga", 0.3352, 0.0014, 0.0558], ["Ga", 0.1674, 0.1678, 0.0573], ["Ga", 0.3328, 0.5006, 0.0569], ["Ga", 0.4989, 0.8343, 0.0562], ["Ga", 0.5009, 0.3337, 0.0575], ["Ga", 0.6683, 0.6682, 0.0577], ["Ga", 0.8331, 0.0009, 0.0576], ["Ga", 0.6661, 0.1658, 0.057], ["Ga", 0.8339, 0.5005, 0.0582], ["Ga", 0.0016, 0.8343, 0.0571], ["Ga", 0.0002, 0.3334, 0.0577], ["N", 0.0, 0.5, 0.0714], ["N", 0.1667, 0.8333, 0.0714], ["N", 0.0, 0.0, 0.0714], ["N", 0.1667, 0.3333, 0.0714], ["N", 0.3333, 0.6667, 0.0714], ["N", 0.3333, 0.1667, 0.0714], ["N", 0.5, 0.5, 0.0714], ["N", 0.6667, 0.8333, 0.0714], ["N", 0.5, 0.0, 0.0714], ["N", 0.6667, 0.3333, 0.0714], ["N", 0.8333, 0.6667, 0.0714], ["N", 0.8333, 0.1667, 0.0714], ["Ga", 0.0, 0.5, 0.1146], ["Ga", 0.1667, 0.8333, 0.1146], ["Ga", 0.0, 0.0, 0.1146], ["Ga", 0.1667, 0.3333, 0.1146], ["Ga", 0.3333, 0.6667, 0.1146], ["Ga", 0.3333, 0.1667, 0.1146], ["Ga", 0.5, 0.5, 0.1146], ["Ga", 0.6667, 0.8333, 0.1146], ["Ga", 0.5, 0.0, 0.1146], ["Ga", 0.6667, 0.3333, 0.1146], ["Ga", 0.8333, 0.6667, 0.1146], ["Ga", 0.8333, 0.1667, 0.1146], ["N", 0.1667, 0.6667, 0.1288], ["N", 0.3333, 1.0, 0.1288], ["N", 0.1667, 0.1667, 0.1288], ["N", 0.3333, 0.5, 0.1288], ["N", 0.5, 0.8333, 0.1288], ["N", 0.5, 0.3333, 0.1288], ["N", 0.6667, 0.6667, 0.1288], ["N", 0.8333, 1.0, 0.1288], ["N", 0.6667, 0.1667, 0.1288], ["N", 0.8333, 0.5, 0.1288], ["N", 0.0, 0.8333, 0.1288], ["N", 1.0, 0.3333, 0.1288], ["Ga", 0.1667, 0.6667, 0.1719], ["Ga", 0.3333, 1.0, 0.1719], ["Ga", 0.1667, 0.1667, 0.1719], ["Ga", 0.3333, 0.5, 0.1719], ["Ga", 0.5, 0.8333, 0.1719], ["Ga", 0.5, 0.3333, 0.1719], ["Ga", 0.6667, 0.6667, 0.1719], ["Ga", 0.8333, 1.0, 0.1719], ["Ga", 0.6667, 0.1667, 0.1719], ["Ga", 0.8333, 0.5, 0.1719], ["Ga", 0.0, 0.8333, 0.1719], ["Ga", 1.0, 0.3333, 0.1719], ["N", 0.0, 0.5, 0.1861], ["N", 0.1667, 0.8333, 0.1861], ["N", 0.0, 0.0, 0.1861], ["N", 0.1667, 0.3333, 0.1861], ["N", 0.3333, 0.6667, 0.1861], ["N", 0.3333, 0.1667, 0.1861], ["N", 0.5, 0.5, 0.1861], ["N", 0.6667, 0.8333, 0.1861], ["N", 0.5, 0.0, 0.1861], ["N", 0.6667, 0.3333, 0.1861], ["N", 0.8333, 0.6667, 0.1861], ["N", 0.8333, 0.1667, 0.1861], ["Ga", 0.0, 0.5, 0.2293], ["Ga", 0.1667, 0.8333, 0.2293], ["Ga", 0.0, 0.0, 0.2293], ["Ga", 0.1667, 0.3333, 0.2293], ["Ga", 0.3333, 0.6667, 0.2293], ["Ga", 0.3333, 0.1667, 0.2293], ["Ga", 0.5, 0.5, 0.2293], ["Ga", 0.6667, 0.8333, 0.2293], ["Ga", 0.5, 0.0, 0.2293], ["Ga", 0.6667, 0.3333, 0.2293], ["Ga", 0.8333, 0.6667, 0.2293], ["Ga", 0.8333, 0.1667, 0.2293], ["N", 0.1667, 0.6667, 0.2434], ["N", 0.3333, 1.0, 0.2434], ["N", 0.1667, 0.1667, 0.2434], ["N", 0.3333, 0.5, 0.2434], ["N", 0.5, 0.8333, 0.2434], ["N", 0.5, 0.3333, 0.2434], ["N", 0.6667, 0.6667, 0.2434], ["N", 0.8333, 1.0, 0.2434], ["N", 0.6667, 0.1667, 0.2434], ["N", 0.8333, 0.5, 0.2434], ["N", 0.0, 0.8333, 0.2434], ["N", 1.0, 0.3333, 0.2434], ["H", 0.3333, 1.0, 0.2659], ["H", 0.1667, 0.1667, 0.2659], ["H", 0.3333, 0.5, 0.2659], ["H", 0.5, 0.8333, 0.2659], ["H", 0.6667, 0.6667, 0.2659], ["H", 0.6667, 0.1667, 0.2659], ["H", 0.8333, 0.5, 0.2659], ["H", 0.0, 0.8333, 0.2659], ["H", 1.0, 0.3333, 0.2659], ["N", 0.8474, 0.4969, 0.9155], ["Ti", 0.3501, 0.2778, 0.923], ["O", 0.0532, 0.632, 0.8532], ["Ti", 0.8884, 0.5733, 0.8314], ["Ti", 0.4756, 0.8406, 0.8728], ["Al", 0.6952, 0.0191, 0.9441], ["Al", 0.9315, 0.855, 0.7351], ["O", 0.6925, 0.4953, 0.8055], ["O", 0.5229, 0.8184, 0.7564], ["O", 0.9624, 0.4713, 0.6597], ["Ti", 0.2771, 0.1056, 0.7595], ["O", 0.5687, 0.5672, 0.7522], ["N", 0.3521, 0.652, 0.9533], ["N", 0.1513, 0.281, 0.8267], ["O", 0.0337, 0.819, 0.9087], ["Al", 0.0045, 0.7371, 0.7789], ["Al", 0.9806, 0.3372, 0.68], ["Ti", 0.7294, 0.1956, 0.8512], ["N", 0.5535, 0.3894, 0.9132], ["O", 0.3476, 0.2384, 0.9608], ["Ti", 0.6492, 0.2588, 0.7907], ["N", 0.304, 0.4276, 0.9083], ["O", 0.9857, 0.0339, 0.962], ["Ti", 0.1875, 0.128, 0.8349], ["O", 0.6902, 0.6662, 0.9173], ["O", 0.0616, 0.3331, 0.7132], ["O", 0.4687, 0.545, 0.8535], ["O", 0.9949, 0.3603, 0.9141], ["N", 0.6415, 0.0009, 0.8612], ["O", 0.0819, 0.9075, 0.7614], ["Ti", 0.4806, 0.8261, 0.6839], ["O", 0.9724, 0.9557, 0.663], ["N", 0.3612, 0.8398, 0.7105], ["Al", 0.8673, 0.3629, 0.9431], ["Al", 0.5887, 0.3026, 0.7297], ["O", 0.6561, 0.8471, 0.9591], ["N", 0.5515, 0.2392, 0.8289], ["O", 0.1126, 0.6882, 0.7558], ["N", 0.9291, 0.024, 0.7239], ["N", 0.4715, 0.6363, 0.7023], ["Ti", 0.5241, 0.4155, 0.8296], ["Ti", 0.8165, 0.9781, 0.6889], ["Ti", 0.3007, 0.7824, 0.9332], ["O", 0.1296, 0.8463, 0.6591], ["Al", 0.485, 0.074, 0.9177], ["N", 0.149, 0.632, 0.9141], ["O", 0.8484, 0.4072, 0.8605], ["O", 0.6634, 0.2928, 0.6567], ["Ti", 0.5091, 0.9668, 0.7427], ["Ti", 0.1033, 0.5175, 0.7725], ["Al", 0.3437, 0.5255, 0.6724], ["O", 0.9417, 0.7593, 0.8166], ["N", 0.8955, 0.1866, 0.8559], ["O", 0.2363, 0.0885, 0.8012], ["O", 0.2071, 0.2384, 0.7567], ["Ti", 0.64, 0.66, 0.8767], ["N", 0.8388, 0.1875, 0.9583], ["N", 0.8505, 0.15, 0.6654], ["O", 0.789, 0.2415, 0.8107], ["Ti", 0.2137, 0.8521, 0.7301], ["Ti", 0.1895, 0.4798, 0.9306], ["O", 0.4605, 0.2414, 0.7584], ["O", 0.2717, 0.5201, 0.7541], ["Ti", 0.04, 0.2119, 0.7409], ["N", 0.2534, 0.0492, 0.7177], ["O", 0.7871, 0.7728, 0.7041], ["O", 0.3446, 0.9558, 0.759], ["Ti", 0.4319, 0.1557, 0.8629], ["O", 0.2557, 0.0073, 0.8577], ["Ti", 0.6815, 0.5066, 0.9414], ["Ti", 0.1805, 0.0188, 0.6813], ["Ti", 0.9496, 0.1949, 0.8141], ["Al", 0.9421, 0.7794, 0.6753], ["O", 0.646, 0.4476, 0.7037], ["O", 0.65, 0.9761, 0.7057], ["O", 0.862, 0.664, 0.9607], ["O", 0.5452, 0.5417, 0.9618], ["O", 0.812, 0.0298, 0.9142], ["O", 0.6994, 0.5329, 0.8599], ["Ti", 0.0027, 0.6746, 0.9336], ["Ti", 0.2326, 0.3775, 0.7906], ["O", 0.7077, 0.3642, 0.9616], ["Ti", 0.5419, 0.6843, 0.9375], ["N", 0.5226, 0.0091, 0.9523], ["O", 0.359, 0.7674, 0.8429], ["O", 0.133, 0.1429, 0.9124], ["O", 0.031, 0.8127, 0.7088], ["Al", 0.6999, 0.5423, 0.7675], ["N", 0.3586, 0.2784, 0.8584], ["N", 0.6065, 0.1989, 0.8877], ["O", 0.0062, 0.507, 0.9621], ["O", 0.4842, 0.5038, 0.6584], ["O", 0.8496, 0.6986, 0.7588], ["N", 0.8008, 0.6152, 0.661], ["O", 0.3036, 0.1565, 0.659], ["O", 0.1722, 0.3894, 0.6607], ["Ti", 0.8098, 0.0083, 0.8727], ["O", 0.1641, 0.4867, 0.866], ["O", 0.7179, 0.3937, 0.7574], ["O", 0.6082, 0.105, 0.7708], ["N", 0.1995, 0.5364, 0.8048], ["O", 0.8177, 0.3273, 0.6997], ["O", 0.3521, 0.6793, 0.657], ["O", 0.1764, 0.8106, 0.958], ["Al", 0.9014, 0.8831, 0.8314], ["O", 0.5603, 0.1439, 0.7144], ["Ti", 0.6335, 0.606, 0.6901], ["Ti", 0.2911, 0.4149, 0.8663], ["Al", 0.0153, 0.4918, 0.8845], ["Ti", 0.9937, 0.1574, 0.9373], ["O", 0.1374, 0.3299, 0.9587], ["Al", 0.7905, 0.4479, 0.6762], ["Ti", 0.6722, 0.153, 0.683], ["O", 0.4144, 0.4166, 0.8013], ["O", 0.3481, 0.1133, 0.9086], ["O", 0.526, 0.9932, 0.6589], ["O", 0.9096, 0.0174, 0.8079], ["O", 0.9585, 0.5566, 0.7972], ["O", 0.6661, 0.8281, 0.6615], ["Al", 0.1998, 0.6199, 0.8392], ["Ti", 0.1319, 0.9903, 0.8912], ["N", 0.025, 0.0013, 0.8603], ["Ti", 0.456, 0.6373, 0.7441], ["Ti", 0.7005, 0.3996, 0.888], ["N", 0.3937, 0.8982, 0.9005], ["N", 0.7481, 0.8142, 0.8563], ["O", 0.5204, 0.7278, 0.8983], ["N", 0.0211, 0.3046, 0.776]]}, "definitions": "The barrier for holes is the channel's valence edge less the insulator's, and that for electrons is the insulator's conduction edge less the channel's. By our own rule, the glass's valence edge passes over one filled level for every 20 anions, which in oxides usually puts it 0.2 to 0.7 eV under the highest, and with nitrogen can put it further. Its conduction edge passes over up to as many empty levels that are spread over fewer than ten atoms.", "run_times": ["r²SCAN and HSE06 on the channel's crystal (4 atoms): 11 s on 16 vCPUs (Intel Xeon).", "melt, quench and vibrations of the glass with PET-MAD, 6 runs (112 atoms): 1,492 to 2,085 s each on 4 vCPUs (AMD EPYC, Intel Xeon).", "r²SCAN relaxation of the glass in the DFT code, 6 runs (112 atoms): 224 to 932 s each on 16 vCPUs (Intel Xeon).", "levels of the glass in the DFT code, once with HSE06 and twice with dielectric-dependent PBE0, 6 runs (112 atoms): 419 to 773 s each on 16 vCPUs (Intel Xeon).", "melt and quench of the insulator on the channel with PET-MAD, 10 runs (296 atoms): 1,299 to 1,741 s each on 16 vCPUs (AMD EPYC).", "r²SCAN relaxation of the stack in the DFT code, 10 runs (386 atoms): 446 to 1,219 s each on 16 vCPUs (Intel Xeon)."]}